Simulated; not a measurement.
{"formula": "Y3Pt4Ge13", "space_group": "Cc", "property": "Bader charges", "method": {"name": "r²SCAN, with Bader's analysis of the density", "program": "our DFT code", "known_error": "In our tests on over 100 crystals, our DFT code's and VASP's mean charges of an element differed by 0.01 e in the median, and by about 0.3 e at most, in perchlorates, where our DFT code's match a calculation with all the electrons."}, "notes": ["Sites are numbered by element in the order of the structure's list, and are given only where an element's atoms differ by 0.05 e or more.", "A Bader charge is not an oxidation state: in a salt it's usually smaller, and in an alloy it also counts how the atoms share the space.", "Our own script averages the atoms' charges, and gives any maximum of the density on a bond between two like atoms of a non-metal or metalloid to those atoms.", "Electrons between the atoms, as in an electride, count as an atom's unless the density has a maximum there.", "The values leave out spin–orbit coupling."], "values": {"mean_charges_e": {"Y": 1.75, "Pt": -1.15, "Ge": -0.05}, "charges_of_unlike_sites_e": {"Ge1": -0.15, "Ge2": 0.06, "Ge3": -0.14, "Ge4": -0.15, "Ge5": -0.19, "Ge6": 0.03, "Ge7": 0.1, "Ge8": -0.13, "Ge9": 0.15, "Ge10": -0.11, "Ge11": -0.13, "Ge12": 0.11, "Ge13": -0.1}, "mean_basin_volumes_Å3": {"Y": 15.1, "Pt": 22.1, "Ge": 18.2}}, "structure": {"cell": {"a": 12.765, "b": 12.739, "c": 9.122, "beta": 90.45}, "sites": [["Y", "4a", 0, 0.0006, 0], ["Y", "4a", 0.124, 0.3756, 0.7561], ["Y", "4a", 0.3791, 0.1202, 0.755], ["Pt", "4a", 0.0028, 0.249, 0.5041], ["Pt", "4a", 0.0037, 0.252, 1.0024], ["Pt", "4a", 0.2511, -0.0007, 0.4966], ["Pt", "4a", 0.258, 0.4984, 0.5075], ["Ge", "4a", 0.0036, 0.158, 0.7539], ["Ge", "4a", 0.0603, 0.1755, 0.2551], ["Ge", "4a", 0.0748, 0.4281, 0.0802], ["Ge", "4a", 0.093, 0.4114, 0.3927], ["Ge", "4a", 0.1571, 0.015, 0.7496], ["Ge", "4a", 0.1934, 0.1922, 0.5333], ["Ge", "4a", 0.1996, 0.1952, 0.9956], ["Ge", "4a", 0.2489, 0.2437, 0.2546], ["Ge", "4a", 0.3147, 0.4258, 0.2554], ["Ge", "4a", 0.3367, 0.3319, 0.61], ["Ge", "4a", 0.334, 0.3319, 0.9038], ["Ge", "4a", 0.3799, 0.1232, 0.363], ["Ge", "4a", 0.4224, 0.0771, 0.0889]], "relaxed_in": "r²SCAN", "starting_structure": "a calculated one from the Materials Project"}, "ground_state": {"method": "r²SCAN", "program": "our DFT code", "energy_above_hull_meV_per_atom": 93, "magnetic_order": "none"}, "run_times": {"this_property": ["Our DFT code, r²SCAN single point with Bader charges (40 atoms, 128 k-points): 6.0 min on 16 vCPUs (Intel Xeon)."]}}